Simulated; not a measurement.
{"what": "the O 1s and N 1s XPS lines at a defect", "defect": "La in place of Si", "place": "2.9 Å from the electrode's outer plane at interface 1", "stack": "amorphous SiO₂ between TiN(001) electrodes with 1.7 more O per nm²", "series": ["XPS lines: Impurities in place of the oxide's cation at interface 1, in a stack of amorphous SiO₂ between TiN(001) electrodes with 1.7 more O per nm², by the element", "XPS lines: La in place of the oxide's cation at the interface, for amorphous SiO₂ between electrodes, by the electrode"], "model": "The clean cell has 266 atoms and an area of 116 Å², with sides of 10.8 and 10.8 Å. It repeats the electrode and the oxide with no vacuum, so it's a shorted capacitor with two interfaces, whose outer planes of metal are 20.8 Å apart. The electrode is 5 atomic planes of rock-salt TiN(001). It has r²SCAN's lattice. The oxide has 2 O atoms beyond its formula for each interface. The learned potential PET-MAD melted the oxide and cooled it over 19 ps to its bulk's density, with springs that kept the electrode whole, the silica fully bonded and the layers from mixing. r²SCAN took the lowest of 2 such stacks, tried 14 local disturbances on it (none of the last round lowered it by over 0.06 eV), and relaxed its atoms and period. It is one model, and a real interface has many structures. A barrier comes from a straight line through the oxide's inner potentials, extended towards the metal, though in a glass they can bend. ", "method": "XPS binding energies by ΔSCF in VASP 6.6.1, with plane waves to 420 eV and PAW potentials, in the meta-GGA r²SCAN, the meta-GGA LAK and the GGA PBEsol, each self-consistent. A binding energy is the total energy with one core electron taken from one atom, less the ground state's, with the atoms held. The valence electrons relax about the hole. The hole is spherical and has no spin, and the other core electrons are frozen, so there are no multiplets, spin–orbit splittings, satellites or widths. The structures were relaxed beforehand in our DFT code's r²SCAN. The runs have the one k-point (¼, ¼, 0), 0.2 eV of Gaussian smearing and no spin. The electron goes to the Fermi level, so the cell stays neutral. The hole's periodic images are removed by this study's own model of a Gaussian charge between grounded plates, with the oxide's calculated optical permittivity. The metal's electrons screen the hole, partly on its own atom, whose gain is counted in the bands within about 1 eV of the Fermi level. Holes are made only in the metal and within about 5.5 Å of it, since in so small a cell a further one and its images can pull the oxide's conduction band down to the Fermi level. The defect has the lowest form that a search found near its site, from starts that were built by rule or proposed by learned potentials. It's named as it was built, and its bonds show what it became. Only a few of the added and near atoms have a hole. Most near ones were picked for a bond to an added atom or for the largest change of their potential in our DFT code, so they aren't typical. The Fermi level sets its charge. Its own images are removed by that model too, with the static permittivity and a charge that is fitted to the far atoms' levels. The PAW files are La, N, O, Si_GW and Ti_sv. Where mixing didn't settle, a run went on by direct minimisation, and any error from FEXCP is that first try's.", "known_errors": "Against measurements, this study's HSE06 values (r²SCAN's at metals) were off on average by 0.32 eV (28.4%) in 55 shifts of atoms at interfaces or defects (with the right sign in 50 of the 51 of 0.3 eV or more), 0.33 eV (12.1%) in 16 shifts between layers (with the right sign in 16 of the 16 of 0.3 eV or more) and 0.42 eV (42% of a typical shift of 1 eV) in 38 lines counted from another element's or from a metal's Fermi level. Our marks are 25% with nine right signs in ten for each of the first two groups, and 0.5 eV for the third. By those, the first misses. Without GeO₂'s values, whose miss led us to change Ge's PAW file, the first group was 0.29 eV (26.6%) off, and the first misses. 49 more measured values have no calculated one. A measured peak's assignment to a bonding is itself often inferred, and some were measured on another shell, as Ga's and Ge's 3d. Of the shifts in the first two groups, O's 12 were 0.50 eV (32.1%) off. As a test of the frozen core, HSE06's shifts between gas molecules were set against all-electron ΔSCF in PySCF: O 1s was, on average over 15 shifts, 0.02 eV (1%) off; N 1s was, on average over 5 shifts, 0.07 eV (2%) off. The oxide's binding energies include this model's interface dipole, and are probably too high: against 18 measurements, such stacks' barriers for electrons in our DFT code's HSE06 were 0.8 eV off on average (25%) with oxidised interfaces and 1.3 eV (42%) with stoichiometric ones, mostly too low. In r²SCAN, in two stacks on Ru, a 4 × 4 mesh of k-points lowered the metal's line by 0.12 to 0.13 eV, which can be most of a metal atom's shift, and six of the oxide's by up to 0.06 eV (6% of a shift of 1 eV). In four stacks, twice the area moved eight of the oxide's lines by −0.07 to +0.12 eV. It raised most those whose hole draws part of an electron into the oxide, as happens where the barrier is low. ", "notes": ["With the defect, La267 lies 2.6 Å from the site of Si259, on which it was put.", "No hole was made on La, as in tests that pulled its empty 4f shell under the filled levels, and didn't converge."], "conventions": "A shift is positive where the binding energy is higher, and counts from a layer's mean line in the clean stack: O 1s from that of the amorphous SiO₂ and N 1s from that of the electrode. A mean line is that of the layer's regular inner atoms, with their mean initial state and the mean screening of up to three of them. In the oxide they are those 3 to 5.5 Å from the metal, which screens them more than it would a thick film, and so unevenly that this zero is uncertain by a few tenths of an eV. A shift's initial-state part is that of the core's Kohn–Sham level in the ground state, and its final-state part is the rest, which comes from how the hole is screened. Each binding energy is calculated as a difference from the same line in a gas, and put on an absolute scale by the measured O 1s at 539.9 eV in H₂O (as given in Huang, J. Chem. Theory Comput., 20, 7990, 2024) and N 1s at 405.56 eV in NH₃ (as given in Huang, J. Chem. Theory Comput., 20, 7990, 2024). A shift uses no measured value. Bader charges are our DFT code's, in r²SCAN, without the hole. Atoms keep their numbers in the clean stack. A depth counts from the plane that divides two layers, which an interface's own atoms can lie on either side of. Added atoms follow the last. A change is an atom's binding energy with the defect, less its own in the clean stack. Places in Å count from the defect's centre, with z across the layers.", "mean_lines_of_the_clean_stack": [{"line": "N 1s", "layer": "electrode", "inner_atoms": 13, "of_which_a_hole_counts_in_the_mean": 1, "shift_eV": "the zero", "N 1s binding energy from the Fermi level, eV": {"r²SCAN": 397.22, "LAK": 397.17, "PBEsol": 397.44}, "standard_deviation_of_their_initial_state_shifts_in_PBEsol_eV": 0.04}, {"line": "O 1s", "layer": "amorphous SiO₂", "inner_atoms": 26, "of_which_a_hole_counts_in_the_mean": 3, "shift_eV": "the zero", "O 1s binding energy from the Fermi level, eV": {"r²SCAN": 532.74, "LAK": 532.86, "PBEsol": 532.63}, "standard_deviation_of_their_initial_state_shifts_in_PBEsol_eV": 0.2, "part of the line that is screening by the other layers, in the continuum model, eV": -0.71}], "the_same_atoms_in_the_clean_stack": [{"atom": "O241", "place": "2.0 Å into the amorphous SiO₂ from the electrode's outer plane at interface 1", "bonds_angstrom": {"Si259": 1.643, "Si185": 1.663, "Ti116": 2.147}, "bond_angles_degrees": [97, 111, 151], "bader_charge": -1.68, "O 1s shift, eV": {"r²SCAN": 0.11, "LAK": 0.11, "PBEsol": 0.11}, "parts_of_PBEsol's_shift_eV": {"initial_state": 0.68, "final_state": -0.57}, "O 1s binding energy from the Fermi level, eV": {"r²SCAN": 532.85, "LAK": 532.96, "PBEsol": 532.74}, "its_gain_of_electrons_with_the_hole_in_r²SCAN": 0.0}, {"atom": "N112", "place": "0.5 Å outside the electrode's outer plane at interface 1", "bonds_angstrom": {"Si259": 1.713, "Ti124": 2.195, "Ti123": 2.249, "Ti117": 2.366, "Ti116": 2.369, "Ti94": 2.68}, "bader_charge": -2.11, "N 1s shift, eV": {"r²SCAN": 0.11, "LAK": 0.16, "PBEsol": 0.05}, "parts_of_PBEsol's_shift_eV": {"initial_state": -0.26, "final_state": 0.31}, "N 1s binding energy from the Fermi level, eV": {"r²SCAN": 397.33, "LAK": 397.33, "PBEsol": 397.49}}, {"atom": "O142", "place": "3.5 Å into the amorphous SiO₂ from the electrode's outer plane at interface 1", "bonds_angstrom": {"Si259": 1.614, "Si239": 1.654}, "bond_angles_degrees": [115], "bader_charge": -1.67, "O 1s shift, eV": {"r²SCAN": -0.07, "LAK": -0.08, "PBEsol": -0.08}, "parts_of_PBEsol's_shift_eV": {"initial_state": 0.24, "final_state": -0.32}, "O 1s binding energy from the Fermi level, eV": {"r²SCAN": 532.67, "LAK": 532.78, "PBEsol": 532.55}, "its_gain_of_electrons_with_the_hole_in_r²SCAN": 0.0}], "with_the_defect": [{"place": "2.9 Å into the amorphous SiO₂ from the electrode's outer plane at interface 1", "new_bonds_angstrom": {"N120–La267": 2.86, "O142–La267": 2.2, "O207–La267": 2.49, "O236–La267": 2.27}, "atoms_with_a_hole": [{"atom": "O241", "which": "4.2 Å from the defect's centre", "place": "1.9 Å into the amorphous SiO₂ from the electrode's outer plane at interface 1", "bonds_angstrom": {"Si185": 1.608, "Ti116": 1.885}, "bond_angles_degrees": [116], "bader_charge": -1.46, "O 1s shift, eV": {"r²SCAN": -2.59, "LAK": -2.63, "PBEsol": -2.45}, "parts_of_PBEsol's_shift_eV": {"initial_state": -1.1, "final_state": -1.35}, "O 1s binding energy from the Fermi level, eV": {"r²SCAN": 530.15, "LAK": 530.23, "PBEsol": 530.18}, "its_gain_of_electrons_with_the_hole_in_r²SCAN": -0.02, "change_eV": {"r²SCAN": -2.7, "LAK": -2.74, "PBEsol": -2.56}, "parts_of_PBEsol's_change_eV": {"initial_state": -1.78, "final_state": -0.78}}, {"atom": "N112", "which": "3.7 Å from the defect's centre", "place": "in the electrode's outer plane at interface 1", "bonds_angstrom": {"Ti116": 2.039, "Ti124": 2.068, "Ti94": 2.129, "Ti117": 2.157, "Ti123": 2.219}, "bader_charge": -1.71, "N 1s shift, eV": {"r²SCAN": -0.58, "LAK": -0.6, "PBEsol": -0.56}, "parts_of_PBEsol's_shift_eV": {"initial_state": -0.46, "final_state": -0.1}, "N 1s binding energy from the Fermi level, eV": {"r²SCAN": 396.65, "LAK": 396.57, "PBEsol": 396.88}, "change_eV": {"r²SCAN": -0.69, "LAK": -0.76, "PBEsol": -0.61}, "parts_of_PBEsol's_change_eV": {"initial_state": -0.19, "final_state": -0.42}}, {"atom": "O142", "which": "bonded to the added La", "place": "3.7 Å into the amorphous SiO₂ from the electrode's outer plane at interface 1", "bonds_angstrom": {"Si239": 1.622, "La267": 2.196}, "bond_angles_degrees": [149], "bader_charge": -1.5, "O 1s shift, eV": {"r²SCAN": -2.14, "LAK": -2.21, "PBEsol": -1.97}, "parts_of_PBEsol's_shift_eV": {"initial_state": -0.91, "final_state": -1.06}, "O 1s binding energy from the Fermi level, eV": {"r²SCAN": 530.61, "LAK": 530.65, "PBEsol": 530.66}, "its_gain_of_electrons_with_the_hole_in_r²SCAN": 0.0, "change_eV": {"r²SCAN": -2.07, "LAK": -2.13, "PBEsol": -1.89}, "parts_of_PBEsol's_change_eV": {"initial_state": -1.15, "final_state": -0.74}}], "near_atoms_angstrom": {"La267": [0.0, 0.0, 0.0], "O142": [1.14, 1.7, 0.79], "O236": [2.01, -0.71, -0.76], "O207": [-1.98, -1.23, -0.87], "N120": [-0.11, -0.69, -2.78], "O196": [0.26, -3.25, 0.41], "O149": [0.31, -1.89, 2.69], "Si164": [3.14, -1.26, 0.24], "Ti124": [-0.55, 1.41, -3.05], "Ti123": [1.95, -0.39, -2.88], "Si235": [-2.94, -2.02, 0.13], "O261": [2.5, -2.23, 1.36], "Si237": [1.14, -2.98, 1.76], "Si239": [1.49, 3.29, 0.75], "N112": [1.48, 1.78, -2.87], "O215": [-3.45, -0.85, 1.13], "Ti128": [-2.21, -1.09, -2.88], "O241": [3.53, 2.04, -0.92]}, "PBEsol's initial-state changes of the near atoms' lines, with no hole, eV": {"O142 1s": -1.15, "O236 1s": -1.05, "O207 1s": 0.73, "N120 1s": 0.31, "O196 1s": 0.52, "O149 1s": 0.59, "Si164 2p": -0.44, "Ti124 2p": -0.33, "Ti123 2p": 0.26, "Si235 2p": 0.47, "O261 1s": 0.0, "Si237 2p": 0.26, "Si239 2p": -0.26, "N112 1s": -0.19, "O215 1s": 0.35, "Ti128 2p": -0.07}}], "agreement_of_the_functionals_on_the_changes": {"margin": 0.1, "all methods": {"on_each_atom's_sign": {"agree": 3, "disagree": 0}, "on_each_pair's_order": {"agree": 3, "disagree": 0}}, "LAK against r²SCAN": {"on_each_atom's_sign": {"agree": 3, "disagree": 0}, "on_each_pair's_order": {"agree": 3, "disagree": 0}, "mean_difference": -0.0567, "mean_absolute_difference_as_percent_of_the_mean_size": 3.1, "mean_absolute_difference_in_changes_between_atoms_as_percent_of_their_mean_size": 1.5}, "PBEsol against r²SCAN": {"on_each_atom's_sign": {"agree": 3, "disagree": 0}, "on_each_pair's_order": {"agree": 3, "disagree": 0}, "mean_difference": 0.133, "mean_absolute_difference_as_percent_of_the_mean_size": 7.3, "mean_absolute_difference_in_changes_between_atoms_as_percent_of_their_mean_size": 5.0}}, "median minutes for one hole on 32 CPUs, with each functional starting from the last one's orbitals": {"PBEsol": 10.7, "r²SCAN": 6.4, "LAK": 5.2}, "run_times": ["single points of the ground state in VASP, in PBEsol, then r²SCAN, then LAK, 2 runs (266 atoms): 1,733 to 2,598 s each on 32 vCPUs (AMD EPYC).", "single points with a core hole in VASP, in PBEsol, then r²SCAN, then LAK, 10 runs (266 atoms): 1,004 to 2,036 s each on 32 vCPUs (AMD EPYC, Intel Xeon)."]}